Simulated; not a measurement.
{"formula": "GaAs", "space_group": "F-43m", "property": "sound speeds, the Debye temperature, and rough estimates of the thermal conductivity", "method": {"name": "Christoffel's equation for sound, starting from the crystal as relaxed in r²SCAN+rVV10", "program": "dft", "run_in": "r²SCAN+rVV10", "by_quantity": ["Debye temperature, longitudinal speed of sound, transverse speed of sound: r²SCAN+rVV10, from the elastic constants"], "in_general": "The elastic constants, from strained cells in the ground state's own method, give the speeds and the Debye temperature. Cahill's model gives the conductivity of a glass, and Slack's formula a rough one for the crystal, with no scattering calculated and the anharmonicity guessed from Poisson's ratio. In our test on 51 measured crystals, with r²SCAN's elastic constants, Slack's was typically off by a factor of 2.6, either way. The ground state's own program gives the stresses. Our own scripts fit the elastic constants to them, and apply the published formulas."}, "values": {"longitudinal_sound_speed_of_a_polycrystal_in_km/s": 5.1, "shear_sound_speed_of_a_polycrystal_in_km/s": 2.99, "Debye_mean_of_the_sound_speeds_in_km/s": 3.3, "highest_sound_speed_in_any_direction_in_km/s": 5.41, "lowest_sound_speed_in_any_direction_in_km/s": 2.5, "acoustic_impedance_of_a_polycrystal_in_MRayl": 27.2, "Debye_temperature_from_the_elastic_constants_in_K": 348, "least_lattice_thermal_conductivity_at_300_K_by_Cahill's_model_in_W/(m_K)": 0.71, "lattice_thermal_conductivity_at_300_K_by_Slack's_formula_in_W/(m_K)": 28.0}, "structure": {"cell": {"a": 5.646}, "sites": [["Ga", "4a", 0, 0, 0], ["As", "4c", 0.25, 0.25, 0.25]], "relaxed_in": "r²SCAN+rVV10", "starting_structure": "a measured one from the Crystallography Open Database"}, "notes_on_the_results": {"notes": ["Sound, from the elastic constants by the DFT code's r²SCAN+rVV10: in a polycrystal 5.10 km/s lengthwise and 2.99 in shear, from a bulk modulus of 75.1 GPa, a shear modulus of 47.9 GPa and a density of 5.34 g/cm³. Its acoustic impedance is 27.2 MRayl.", "The three waves' speeds in km/s are 4.73, 3.38 and 3.38 along a. Over all directions they range from 2.50 to 5.41.", "Debye temperature: 348 K, from a mean speed of 3.30 km/s, which is over the single crystal's directions and weights the slowest waves most.", "Cahill's model gives 0.71 W/(m K) at 300 K for the conductivity that its lattice would have as a glass, which is roughly the least that it could have.", "Slack's formula gives 28 W/(m K) at 300 K, for 2 atoms in the primitive cell and a Grüneisen parameter of 1.44, which is only guessed from Poisson's ratio, 0.24. No scattering of phonons was calculated."]}, "run_times": {"this_calculation": ["r²SCAN+rVV10 relaxation in a fixed cell for the elastic constants, 2 runs (2 atoms, 432 k-points, 3 steps): 37 to 58 s each on 4 vCPUs (Intel Xeon)."]}}